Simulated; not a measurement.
{"formula": "NiRh2InC", "space_group": "P4/mmm", "property": "orbital make-up of the electronic states", "method": {"name": "r²SCAN, with Löwdin's projections of the states", "program": "our DFT code", "known_error": "In our tests on 61 crystals, our DFT code and VASP agreed within 0.05 eV on a centre and 1 point on a share nine times in ten, but another choice of orbitals often changes a share by 10 to 60% of itself, and typically moves a centre by 0.1 eV, or by 0.3 for an early metal's d and 0.7 for a metal's p."}, "notes": ["Our DFT code projects the states on free atoms' orbitals, made orthogonal by Löwdin's method, and our own script averages over energy, so counts and shares are approximate.", "A shell's centre is the mean energy of the middle 80% of its filled states, over all its element's atoms, and its marks are the means around their 10% and 90% points. Its count includes its share of the bonds, so a formally empty shell has one too.", "Energies are from the Fermi level, and states are counted down to −12 eV, or −17 for In 5s, In 5p and C 2p. A shell may have gaps between its marks, so its centre is a mean and needn't be a level. Weight in a distant band can pull a mark far out, and the centre too.", "Densities of states are of both spins, and are converged to about 5%, except beside narrow peaks and in dips. Those at the Fermi level are averaged over about 0.1 eV, so beside a steep edge they take in its tail.", "The rest of the states lies in shells that aren't named, such as most elements' outer s, or in no orbital, as between the atoms. Most metals' empty p shells aren't projected on, so their neighbours' counts and shares take in part of that weight.", "These states are calculated without spin–orbit coupling, which would split In 5p."], "values": {"filled_shells": {"Ni 3d": {"electrons_per_atom": 8.8, "centre_eV": -2.02, "lower_mark_eV": -4.3, "upper_mark_eV": -0.8}, "Rh 4d": {"electrons_per_atom": 8.1, "centre_eV": -3.21, "lower_mark_eV": -6.3, "upper_mark_eV": -1.2}, "In 5s": {"electrons_per_atom": 1.1, "centre_eV": -7.23, "lower_mark_eV": -8.4, "upper_mark_eV": -4.2}, "In 5p": {"electrons_per_atom": 2.1, "centre_eV": -4.14, "lower_mark_eV": -7.3, "upper_mark_eV": -1.8}, "C 2p": {"electrons_per_atom": 3.2, "centre_eV": -6.04, "lower_mark_eV": -7.9, "upper_mark_eV": -2.9}}, "states_at_the_fermi_level_per_eV_per_atom": 0.65, "mean_states_per_eV_per_atom_in_ranges_from_the_fermi_level": {"−1.5 to 0 eV": 0.83, "−0.3 to 0 eV": 0.55, "0 to 0.3 eV": 0.67, "0 to 1.5 eV": 0.46}, "shares_at_the_fermi_level_percent": {"Rh 4d": 43, "Ni 3d": 30, "C 2p": 11, "In 5p": 11, "the rest": 5}, "states_at_the_fermi_level_per_eV_per_atom_of_its_element": {"Ni 3d": 0.96, "Rh 4d": 0.7, "In 5s": 0.011, "In 5p": 0.36, "C 2p": 0.36}}, "structure": {"cell": {"a": 4.074, "c": 3.886}, "sites": [["Ni", "1a", 0, 0, 0], ["Rh", "2e", 0, 0.5, 0.5], ["In", "1c", 0.5, 0.5, 0], ["C", "1b", 0, 0, 0.5]], "relaxed_in": "r²SCAN", "starting_structure": "a calculated one from the Alexandria database"}, "ground_state": {"method": "r²SCAN", "program": "our DFT code", "energy_above_hull_meV_per_atom": 87, "magnetic_order": "none"}, "notes_on_the_results": {"notes": ["Within 1.5 eV of the Fermi level the density of states, per eV and atom and averaged over about 0.1 eV, is highest (1.99) at −1.45 eV. It stays above half of that from −2.63 to −1.18 eV, which reaches beyond those 1.5 eV. Within 1.5 eV of the Fermi level it is lowest (0.15) at −0.45 eV."]}, "run_times": {"this_property": ["Our DFT code, r²SCAN single point with density of states (5 atoms, 9×9×9 k-mesh, 4,352-point k-mesh for the density of states): 24 s on 4 vCPUs (AMD EPYC)."]}}